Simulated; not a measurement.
{"formula": "CaPd(BO3)2", "space_group": "R-3", "property": "phonon spectrum", "method": {"name": "harmonic phonons by finite displacements in r²SCAN", "program": "The DFT code for the forces and phonopy 4.13 for the interpolation, with our own scripts for the force constants and sums", "known_error": "In our tests of r²SCAN on insulators without moments, the highest optical frequency at Γ, without any longitudinal shift, was typically 1.3% from the measured one (91 crystals) and the entropy at 298 K 1.2% (62), with nine in ten within about 6 and 4%, but one soft polar mode was 30% too low."}, "notes": ["The force constants are from frozen waves at 4 distinct wavevectors, on a superlattice that is at least 9 Å across.", "The LO–TO splitting is from Born charges and ε∞ found by perturbation theory with r²SCAN.", "The optical frequencies at Γ are without the shift of the longitudinal modes.", "On a superlattice under 10 Å across the displacements may be off by 5% or more, since it has few of the long waves on which they rest.", "The sums over the modes are given whether or not the crystal survives to each temperature, and leave out anharmonicity and thermal expansion.", "An instability between the calculated wavevectors could be missed, as could a weak one to a uniform strain.", "The Debye temperature is that of a Debye spectrum with the same mean frequency, and can lie far from the usual one, which rests on the sound waves.", "The dispersion's lines are in the reciprocal axes of the conventional cell, and run from Γ up to the wave that doubles the primitive cell. A point with * is interpolated, which is least sure for the lowest branches, and can make a real mode imaginary. At ζ = 0 the longitudinal modes have their shift for that direction. On a superlattice under 10 Å across, a low mode with * can be off by half or more, as one was in our test of HfVGe.", "Wavevectors q are in the reciprocal axes of the conventional cell.", "The remaining notes are on the crystal's structure and ground state.", "In our tests on compounds of Rh, Ir, Pd, Pt or Au with oxygen or a halogen, the gap in r²SCAN was typically 30 to 50% narrower than HSE06's, which may itself be too wide."], "values": {"has_imaginary_modes": false, "highest_frequency_cm-1": 1336, "optical_frequencies_at_gamma_cm-1": [178, 178, 227, 227, 234, 263, 263, 281, 308, 409, 409, 446, 451, 452, 452, 641, 641, 661, 661, 732, 733, 932, 950, 1206, 1206, 1269, 1269], "highest_longitudinal_frequency_at_gamma_cm-1": 1336, "frequencies_at_zone_boundary_cm-1": {"q = (0, 0, 3/2)": [84, 84, 140, 150, 150, 229, 229, 249, 275, 275, 285, 302, 403, 403, 456, 456, 460, 466, 640, 640, 662, 662, 744, 763, 933, 950, 1211, 1211, 1262, 1262], "q = (0, 1/2, 1)": [107, 130, 171, 177, 192, 211, 219, 262, 264, 272, 305, 331, 376, 395, 400, 411, 431, 471, 630, 646, 665, 684, 720, 738, 942, 954, 1222, 1226, 1265, 1326], "q = (1/2, 0, 1/2)": [119, 145, 163, 178, 191, 210, 236, 241, 268, 268, 288, 318, 389, 393, 403, 411, 443, 471, 630, 637, 672, 692, 720, 734, 940, 954, 1220, 1233, 1268, 1323]}, "dispersion_cm-1": {"(ζ, 0, 0)": {"ζ = 0": [0, 0, 0, 178, 200, 227, 227, 234, 263, 264, 281, 308, 409, 409, 446, 451, 452, 488, 641, 641, 661, 669, 732, 733, 932, 950, 1206, 1269, 1269, 1336], "ζ = 3/4*": [85, 111, 146, 166, 189, 216, 232, 246, 264, 276, 292, 316, 395, 405, 416, 428, 451, 470, 643, 650, 659, 664, 732, 739, 941, 943, 1225, 1247, 1268, 1293], "ζ = 3/2": [107, 130, 171, 177, 192, 211, 219, 262, 264, 272, 305, 331, 376, 395, 400, 411, 431, 471, 630, 646, 665, 684, 720, 738, 942, 954, 1222, 1226, 1265, 1326]}, "(ζ, ζ, 0)": {"ζ = 0": [0, 0, 0, 178, 200, 227, 227, 234, 263, 264, 281, 308, 409, 409, 446, 451, 452, 488, 641, 641, 661, 669, 732, 733, 932, 950, 1206, 1269, 1269, 1336], "ζ = 1/3*": [125, 156, 162, 172, 187, 213, 244, 247, 277, 281, 288, 296, 382, 386, 399, 414, 449, 452, 645, 655, 663, 670, 727, 728, 948, 948, 1223, 1253, 1266, 1299], "ζ = 1/2": [107, 130, 171, 177, 192, 211, 219, 262, 264, 272, 305, 331, 376, 395, 400, 411, 431, 471, 630, 646, 665, 684, 720, 738, 942, 954, 1222, 1226, 1265, 1326]}, "(0, 0, ζ)": {"ζ = 0": [0, 0, 0, 178, 178, 227, 227, 263, 263, 281, 287, 319, 409, 409, 446, 452, 452, 476, 641, 641, 661, 661, 733, 771, 932, 951, 1206, 1206, 1269, 1269], "ζ = 3/4*": [54, 54, 89, 167, 167, 227, 227, 270, 270, 271, 287, 306, 406, 406, 452, 454, 454, 473, 640, 640, 661, 661, 738, 768, 932, 950, 1208, 1208, 1266, 1266], "ζ = 3/2": [84, 84, 140, 150, 150, 229, 229, 249, 275, 275, 285, 302, 403, 403, 456, 456, 460, 466, 640, 640, 662, 662, 744, 763, 933, 950, 1211, 1211, 1262, 1262]}}, "density_of_states": {"bin_width_cm-1": 100, "percent_of_modes": [2, 15, 20, 8, 15, 0, 13, 7, 0, 7, 0, 0, 11, 3]}, "mean_frequency_cm-1": 538, "mean_frequency_by_element_cm-1": {"Ca": 214, "Pd": 271, "B": 879, "O": 522}, "debye_temperature_of_the_mean_frequency_K": 1031, "widest_gap_cm-1": 252, "branch_groups": [{"branches": 12, "range_cm-1": [0, 331], "kinetic_energy_percent": {"O": 54, "Ca": 23, "Pd": 18}}, {"branches": 6, "range_cm-1": [376, 488], "kinetic_energy_percent": {"O": 69, "B": 17, "Pd": 11}}, {"branches": 4, "range_cm-1": [630, 692], "kinetic_energy_percent": {"O": 90}}, {"branches": 2, "range_cm-1": [720, 771], "kinetic_energy_percent": {"B": 60, "O": 39}}, {"branches": 2, "range_cm-1": [932, 954], "kinetic_energy_percent": {"O": 98}}, {"branches": 4, "range_cm-1": [1206, 1336], "kinetic_energy_percent": {"B": 72, "O": 28}}], "zero_point_energy_meV_per_atom": 100.0, "vibrational_free_energy_meV_per_atom": {"50 K": 100, "100 K": 99, "200 K": 93, "298 K": 82, "600 K": 17, "1000 K": -120}, "vibrational_entropy_J_per_K_mol_atoms": {"50 K": 0.5, "100 K": 2.7, "200 K": 8.5, "298 K": 13.9, "600 K": 26.8, "1000 K": 38.2}, "isochoric_heat_capacity_J_per_K_mol_atoms": {"50 K": 1.5, "100 K": 5.4, "200 K": 11.6, "298 K": 15.5, "600 K": 21.1, "1000 K": 23.3}, "isochoric_specific_heat_at_298_K_J_per_g_K": 0.586, "mean_on_site_force_constant_N_per_m": {"Ca": 125, "Pd": 626, "B": 592, "O": 344}, "rms_displacement_along_one_axis_at_298_K_Å": {"Ca": 0.079, "Pd": 0.056, "B": 0.071, "O": 0.081}, "rms_displacement_along_one_axis_at_0_K_Å": {"Ca": 0.047, "Pd": 0.029, "B": 0.051, "O": 0.055}, "rms_displacement_by_axis_at_298_K_Å": {"Ca": {"c": 0.074, "perpendicular to c": 0.082}, "Pd": {"c": 0.063, "perpendicular to c": 0.051}, "B": {"c": 0.079, "perpendicular to c": 0.066}, "O": {"c": 0.095, "perpendicular to c": 0.073}}}, "structure": {"cell": {"a": 4.777, "c": 16.016}, "sites": [["Ca", "3a", 0, 0, 0], ["Pd", "3b", 0, 0, 0.5], ["B", "6c", 0, 0, 0.2341], ["O", "18f", 0.0274, 0.2999, 0.2393]], "relaxed_in": "r²SCAN", "starting_structure": "a calculated one from the Open Quantum Materials Database"}, "ground_state": {"method": "r²SCAN", "program": "dft", "energy_above_hull_meV_per_atom": 20, "magnetic_order": "none"}, "notes_on_the_results": {"notes": ["The zone's boundary is listed only where a wave doubles the cell. The softest mode there has 49% of its kinetic energy on Pd and 42% on O, and moves the atoms mostly perpendicular to c."]}, "run_times": {"this_property": ["r²SCAN single point, 13 runs (10 atoms, 256 k-points): 10 to 23 s each on 4 vCPUs (AMD EPYC), summing to 4.5 min.", "r²SCAN single point, 38 runs (20 atoms, 128 k-points): 10 to 18 s each on 16 vCPUs (AMD EPYC), summing to 8.3 min.", "r²SCAN DFPT permittivity and Born charges with their ground state (10 atoms, 196 k-points, further k-points of its own for the field's response): 10 s on 16 vCPUs (AMD EPYC).", "phonopy, phonon spectrum and thermal properties from given force constants (10 atoms): 5 s on 4 vCPUs (AMD EPYC).", "phonopy, phonon density of states from given force constants (10 atoms): 4 s on 4 vCPUs (AMD EPYC).", "phonopy, phonon dispersion from given force constants (10 atoms): 1 s on 4 vCPUs (AMD EPYC).", "Together these used 2.6 vCPU-hours."]}}